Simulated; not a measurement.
{"material": "amorphous Ta₀.₉Sc₀.₁O₂.₄ on monolayer WS₂", "family": "amorphous insulators on monolayer channels", "design": {"channel": "WS2", "host": "Ta", "guest": "Sc", "share": 0.1, "nitrogen": 0}, "what": "one cell of amorphous Ta₀.₉Sc₀.₁O₂.₄", "formula": "Sc3Ta27O72", "method": "Quenched from the melt with the learned potential PET-MAD, which also gave the vibrations, and relaxed with its cell in r²SCAN (our DFT code). The gap with vibrations is from one snapshot, so its difference from the gap at rest is noisy. A gap is at Γ. It passes over one filled level for every 20 anions, and up to as many empty ones that are spread over fewer than ten atoms. The optical permittivity is from r²SCAN in VASP.", "check_against_measurements": {"summary": "This method failed its check, against 20 barriers for holes by photoemission on MoS₂ and WS₂ of one or more layers. A change of insulator was 1.31 eV off (root mean square), where 0.5 was allowed and predicting no change gives 1.28. The values were 1.0 eV off, and the worst, one each of TiO₂ and ZnO, 2.5 eV. Three changes of channel on silica were 0.95 eV off, against 0.57. Six conduction edges by internal photoemission were from 0.4 eV too low to 1.4 eV too high. These figures are from before hydrogen was tethered to the anions in the melt. The channel's gap, which the barrier for electrons subtracts, is unchecked, as are the density, the permittivity and the bonds.", "properties": {}}, "caveats": ["By our own rule, a cell is partly crystallised if its cations' strongest Bragg peak is over half a perfect crystal's. Glassy ones have 0.15 to 0.4 of it, and some lie between.", "The hybrid's gaps of these glasses can miss those of real films by about 2 eV either way. Silica's is 9.9 eV against a measured 8.9 (Afanas'ev and Stesmans, 2000)."], "quench_ps": 13.8, "partly_crystallised": false, "density_g_cm3": 6.131, "optical_permittivity_zz": 3.706, "gap_ev": {"r2scan": 4.149, "hse06": 5.233, "dielectric_dependent_pbe0": 6.186, "dielectric_dependent_pbe0_with_vibrations": 5.928}, "cations": {"Sc": {"anions_around": 5.333, "median_bond_angstrom": 2.072}, "Ta": {"anions_around": 5.519, "median_bond_angstrom": 1.943}}, "largest_force_left_ev_angstrom": 0.067, "structure_from_learned_potential": {"lattice_angstrom": [[11.844, 0.0, 0.0], [0.0, 11.844, 0.0], [0.0, 0.0, 11.844]], "sites_fractional": [["O", 0.7302, 0.874, 0.1608], ["Ta", 0.2945, 0.7159, 0.5827], ["Ta", 0.7038, 0.1399, 0.268], ["O", 0.4001, 0.6946, 0.9259], ["Ta", 0.0296, 0.0257, 0.3248], ["O", 0.0054, 0.3467, 0.8571], ["O", 0.019, 0.1832, 0.6635], ["Ta", 0.4376, 0.4768, 0.463], ["O", 0.0185, 0.742, 0.1506], ["O", 0.3148, 0.5039, 0.3695], ["Ta", 0.4277, 0.2175, 0.5333], ["O", 0.3847, 0.3374, 0.1578], ["O", 0.4052, 0.5787, 0.135], ["O", 0.2109, 0.7116, 0.0075], ["O", 0.9487, 0.7376, 0.6001], ["Ta", 0.7855, 0.7772, 0.6202], ["O", 0.0318, 0.7936, 0.822], ["O", 0.5478, 0.995, 0.0028], ["Ta", 0.2463, 0.6843, 0.8477], ["O", 0.8002, 0.6543, 0.0555], ["O", 0.4147, 0.6271, 0.5247], ["Ta", 0.1003, 0.9289, 0.8331], ["O", 0.3305, 0.893, 0.0498], ["O", 0.7787, 0.9798, 0.9678], ["O", 0.4148, 0.3805, 0.5876], ["O", 0.8157, 0.4777, 0.8892], ["O", 0.8095, 0.9136, 0.7071], ["O", 0.7793, 0.1993, 0.3888], ["O", 0.1524, 0.3381, 0.0831], ["O", 0.8882, 0.9608, 0.3266], ["Ta", 0.7446, 0.8615, 0.3228], ["O", 0.5847, 0.5103, 0.406], ["Ta", 0.2981, 0.4626, 0.116], ["O", 0.5801, 0.2297, 0.2443], ["O", 0.9986, 0.5841, 0.3248], ["O", 0.6263, 0.7442, 0.3414], ["O", 0.1818, 0.5215, 0.2046], ["Ta", 0.9085, 0.6154, 0.1777], ["O", 0.8297, 0.1567, 0.8197], ["Ta", 0.6581, 0.8863, 0.0217], ["O", 0.2464, 0.1192, 0.0357], ["O", 0.6665, 0.7771, 0.9054], ["O", 0.0994, 0.0413, 0.4661], ["O", 0.2737, 0.762, 0.2038], ["O", 0.5322, 0.7877, 0.0984], ["Ta", 0.8645, 0.1157, 0.9877], ["Ta", 0.3827, 0.9739, 0.7258], ["O", 0.2131, 0.0335, 0.7368], ["O", 0.1038, 0.5868, 0.8497], ["Ta", 0.8526, 0.332, 0.8384], ["Ta", 0.3896, 0.7314, 0.0845], ["O", 0.2596, 0.4874, 0.9661], ["Ta", 0.7513, 0.625, 0.9046], ["O", 0.0311, 0.9687, 0.6685], ["O", 0.2006, 0.6896, 0.4526], ["Ta", 0.3866, 0.0332, 0.0202], ["O", 0.419, 0.1227, 0.4056], ["O", 0.4333, 0.0927, 0.1609], ["Ta", 0.1382, 0.105, 0.6102], ["O", 0.1156, 0.9199, 0.9934], ["O", 0.8333, 0.7293, 0.295], ["O", 0.3256, 0.868, 0.5977], ["O", 0.7576, 0.8573, 0.4887], ["O", 0.6529, 0.0021, 0.3223], ["Ta", 0.41, 0.2116, 0.2652], ["Ta", 0.1577, 0.56, 0.364], ["O", 0.1656, 0.686, 0.6794], ["O", 0.974, 0.029, 0.865], ["Sc", 0.5286, 0.708, 0.791], ["O", 0.8251, 0.3883, 0.4809], ["Ta", 0.7521, 0.2638, 0.5448], ["Ta", 0.1413, 0.1911, 0.1301], ["O", 0.8165, 0.1222, 0.5916], ["Sc", 0.9343, 0.508, 0.4913], ["Ta", 0.8941, 0.049, 0.7103], ["Ta", 0.002, 0.6503, 0.7227], ["O", 0.4901, 0.8738, 0.7665], ["O", 0.0096, 0.1382, 0.0483], ["O", 0.2621, 0.1978, 0.5693], ["O", 0.6482, 0.7218, 0.6665], ["Ta", 0.149, 0.8208, 0.1177], ["O", 0.1033, 0.4619, 0.4675], ["O", 0.981, 0.5159, 0.0836], ["Ta", 0.7065, 0.6092, 0.3659], ["O", 0.123, 0.9482, 0.2265], ["O", 0.6112, 0.5755, 0.8655], ["O", 0.7853, 0.5282, 0.2537], ["O", 0.3634, 0.6584, 0.7297], ["Sc", 0.0832, 0.4554, 0.9622], ["O", 0.5944, 0.246, 0.543], ["O", 0.9696, 0.5142, 0.657], ["O", 0.0282, 0.1652, 0.2611], ["O", 0.388, 0.0601, 0.8627], ["O", 0.4328, 0.3241, 0.3904], ["O", 0.7945, 0.1194, 0.1399], ["O", 0.4465, 0.0877, 0.6365], ["O", 0.7799, 0.3276, 0.6931], ["O", 0.248, 0.1904, 0.2537], ["O", 0.79, 0.6221, 0.4979], ["O", 0.2518, 0.8432, 0.821], ["O", 0.845, 0.6772, 0.7812], ["O", 0.8124, 0.2699, 0.9828]]}, "structure_after_r2scan": {"lattice_angstrom": [[11.668, -0.381, 0.268], [-0.381, 12.191, 0.264], [0.268, 0.264, 11.777]], "sites_fractional": [["O", 0.7282, 0.866, 0.1642], ["Ta", 0.3033, 0.7121, 0.5829], ["Ta", 0.7084, 0.1319, 0.2754], ["O", 0.3971, 0.7219, 0.9349], ["Ta", 0.0326, 0.0144, 0.3227], ["O", 0.9884, 0.3671, 0.8555], ["O", 0.0228, 0.1757, 0.6572], ["Ta", 0.4332, 0.4729, 0.4623], ["O", 0.9943, 0.7489, 0.1318], ["O", 0.33, 0.5247, 0.3577], ["Ta", 0.4311, 0.214, 0.5197], ["O", 0.4056, 0.3567, 0.1398], ["O", 0.4027, 0.5854, 0.1262], ["O", 0.2029, 0.7218, 0.0107], ["O", 0.9497, 0.7512, 0.6079], ["Ta", 0.7902, 0.7891, 0.6341], ["O", 0.0281, 0.7951, 0.8234], ["O", 0.5401, 0.978, 0.0059], ["Ta", 0.2424, 0.6851, 0.8544], ["O", 0.7856, 0.6303, 0.0662], ["O", 0.4093, 0.6062, 0.5413], ["Ta", 0.0992, 0.9285, 0.8319], ["O", 0.3206, 0.8954, 0.0873], ["O", 0.7715, 0.9858, 0.9724], ["O", 0.4134, 0.3633, 0.5817], ["O", 0.7806, 0.4682, 0.8896], ["O", 0.8015, 0.9178, 0.7182], ["O", 0.7877, 0.1885, 0.3916], ["O", 0.1742, 0.3406, 0.0531], ["O", 0.8858, 0.9534, 0.3253], ["Ta", 0.7363, 0.8556, 0.3275], ["O", 0.5865, 0.506, 0.4163], ["Ta", 0.304, 0.4636, 0.0971], ["O", 0.595, 0.2254, 0.2434], ["O", 0.0142, 0.6007, 0.3095], ["O", 0.6227, 0.7386, 0.3685], ["O", 0.19, 0.4967, 0.2006], ["Ta", 0.9065, 0.6091, 0.1797], ["O", 0.8418, 0.163, 0.8219], ["Ta", 0.6542, 0.8788, 0.0282], ["O", 0.2419, 0.1088, 0.031], ["O", 0.6709, 0.7728, 0.9184], ["O", 0.0975, 0.0358, 0.4626], ["O", 0.2395, 0.7268, 0.214], ["O", 0.5208, 0.79, 0.1187], ["Ta", 0.864, 0.1194, 0.988], ["Ta", 0.3859, 0.9635, 0.7239], ["O", 0.2164, 0.0286, 0.7268], ["O", 0.0883, 0.5963, 0.8576], ["Ta", 0.8345, 0.3349, 0.8412], ["Ta", 0.3757, 0.7351, 0.0942], ["O", 0.2603, 0.5222, 0.9507], ["Ta", 0.7355, 0.614, 0.9172], ["O", 0.0252, 0.9681, 0.6726], ["O", 0.2229, 0.6984, 0.4489], ["Ta", 0.3876, 0.0291, 0.0211], ["O", 0.4218, 0.1319, 0.3869], ["O", 0.4399, 0.1267, 0.1281], ["Ta", 0.1391, 0.0973, 0.6028], ["O", 0.1148, 0.9202, 0.9943], ["O", 0.8249, 0.7256, 0.2941], ["O", 0.3453, 0.8601, 0.5961], ["O", 0.7654, 0.8526, 0.4945], ["O", 0.651, 0.9907, 0.3272], ["Ta", 0.4219, 0.2298, 0.2478], ["Ta", 0.1794, 0.5827, 0.3426], ["O", 0.1681, 0.6894, 0.6828], ["O", 0.9732, 0.0252, 0.869], ["Sc", 0.5278, 0.7175, 0.8022], ["O", 0.8529, 0.3744, 0.4813], ["Ta", 0.7591, 0.2577, 0.5457], ["Ta", 0.1504, 0.1954, 0.1142], ["O", 0.811, 0.1213, 0.6031], ["Sc", 0.9457, 0.5112, 0.4831], ["Ta", 0.8958, 0.0538, 0.7182], ["Ta", 0.9966, 0.6547, 0.7252], ["O", 0.5024, 0.8816, 0.7641], ["O", 0.0127, 0.1621, 0.03], ["O", 0.2623, 0.1936, 0.553], ["O", 0.6505, 0.7176, 0.6766], ["Ta", 0.1371, 0.8207, 0.1185], ["O", 0.1152, 0.4891, 0.4563], ["O", 0.98, 0.5149, 0.087], ["Ta", 0.7147, 0.6108, 0.3798], ["O", 0.1238, 0.9275, 0.2386], ["O", 0.5866, 0.5813, 0.8865], ["O", 0.7941, 0.5204, 0.2781], ["O", 0.3653, 0.6655, 0.742], ["Sc", 0.0794, 0.4598, 0.9618], ["O", 0.5996, 0.2468, 0.5275], ["O", 0.9702, 0.528, 0.6514], ["O", 0.0387, 0.1468, 0.2436], ["O", 0.3865, 0.0452, 0.8624], ["O", 0.4272, 0.3319, 0.3766], ["O", 0.8038, 0.1133, 0.1477], ["O", 0.4409, 0.0858, 0.6263], ["O", 0.7689, 0.3199, 0.6949], ["O", 0.2571, 0.2035, 0.2348], ["O", 0.7988, 0.6101, 0.5054], ["O", 0.2527, 0.8467, 0.818], ["O", 0.8402, 0.6702, 0.7925], ["O", 0.7931, 0.2591, 0.9843]]}, "run_times": ["r²SCAN and HSE06 on the channel in our DFT code, 2 runs (3 to 12 atoms): 22 to 28 s each on 16 vCPUs (AMD EPYC, Intel Xeon).", "melt, quench and vibrations of the glass with PET-MAD, 6 runs (102 atoms): 1,667 to 2,326 s each on 4 vCPUs (AMD EPYC).", "r²SCAN relaxation of the glass in our DFT code, 6 runs (102 atoms): 134 to 610 s each on 16 vCPUs (AMD EPYC, Intel Xeon).", "levels of the glass in our DFT code, once with HSE06 and twice with dielectric-dependent PBE0, 6 runs (102 atoms): 219 to 523 s each on 16 vCPUs (AMD EPYC, Intel Xeon).", "melt and quench of the film with PET-MAD, 16 runs (121 atoms): 1,872 to 2,459 s each on 4 vCPUs (AMD EPYC).", "relaxation of the sheet on the film with PET-MAD and D3, 16 runs (157 atoms): 323 to 616 s each on 4 vCPUs (AMD EPYC).", "r²SCAN+rVV10 relaxation of the stack in our DFT code, 16 runs (157 atoms): 62 to 310 s each on 16 vCPUs (AMD EPYC, Intel Xeon)."]}